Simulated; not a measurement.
{"formula": "C6H11N3O3", "space_group": "P2_1", "property": "band gap under pressure", "method": {"name": "r²SCAN+rVV10, from cells of slightly less and more volume with the shape and atoms relaxed, at 0 K", "program": "dft", "known_error": "In our tests of r²SCAN on nine mostly stiff crystals without moments, the gap's dE/d ln V was on average 1.0 eV from the measured one and its dE/dP 7 meV per GPa, though a soft crystal's error per GPa can be many times that."}, "notes": ["Its molecules, chains or layers are only weakly bound to one another, so the modulus, and any slope per GPa, is rough.", "The remaining notes are on the crystal's structure and ground state.", "In a crystal of molecules, the gap in r²SCAN+rVV10 was typically 35 to 45% narrower than by G₀W₀ in our tests."], "structure": {"cell": {"a": 4.702, "b": 10.536, "c": 8.358, "beta": 99.34}, "sites": [["C", "2a", 0.0184, 0, 0.3872], ["C", "2a", 0.1157, 0.009, 0.2222], ["C", "2a", 0.2446, 0.0986, 0.7468], ["C", "2a", 0.3353, 0.8485, 0.5485], ["C", "2a", 0.3758, 0.2079, 0.8465], ["C", "2a", 0.4477, 0.3238, 0.303], ["H", "2a", 0.0475, 0.5303, 1.0178], ["H", "2a", 0.0738, 0.5908, 0.5841], ["H", "2a", 0.15, 0.4282, 0.617], ["H", "2a", 0.3044, 0.5173, 0.8846], ["H", "2a", 0.2465, 0.3747, 0.3068], ["H", "2a", 0.21, 0.2803, 0.8463], ["H", "2a", 0.4117, 0.2221, 0.2921], ["H", "2a", 0.4386, 0.7486, 0.1975], ["H", "2a", 0.4367, 0.1757, 0.9715], ["H", "2a", 0.4674, 0.6212, 0.4161], ["H", "2a", 0.5296, 0.358, 0.1956], ["O", "2a", 0.0386, 0.0375, 0.78], ["O", "2a", 0.2258, 0.7634, 0.4566], ["O", "2a", 0.3748, 0.0088, 0.2114], ["N", "2a", 0.0961, 0.5202, 0.9034], ["N", "2a", 0.2542, 0.9708, 0.5159], ["N", "2a", 0.3696, 0.0679, 0.6169]], "relaxed_in": "r²SCAN+rVV10", "starting_structure": "a measured one from the Crystallography Open Database"}, "values": {"gap_slope_with_pressure_meV_per_GPa": -77.1, "gap_slope_with_log_volume_eV": 1.19, "least_direct_gap_slope_with_log_volume_eV": 1.21, "hydrostatic_bulk_modulus_GPa": 15.4}, "ground_state": {"method": "r²SCAN+rVV10", "program": "dft", "energy_above_hull_meV_per_atom": 164, "band_gap_eV": 4.97, "magnetic_order": "none"}, "notes_on_the_results": {"notes": ["With 2% less and more volume (steps of 0.02 in ln V), and the shape and atoms relaxed, the pressure changes by +0.33 and −0.28 GPa, which is a bulk modulus of 15.4 GPa. Each 1% of volume changes a by 0.31%, b by 0.31% and c by 0.29%, and the angles too.", "The r²SCAN+rVV10 gap changes by −24 meV when squeezed and by +24 meV when stretched, so dE/d ln V is 1.19 eV and dE/dP is −77.1 meV per GPa.", "The least direct gap changes by −25 meV when squeezed and by +24 meV when stretched, so its dE/d ln V is 1.21 eV and its dE/dP is −78.8 meV per GPa.", "The remaining notes are on the crystal's structure and ground state.", "Its volume ends 6% smaller than in the measured structure from which it began. The calculation leaves out thermal and zero-point expansion."]}, "run_times": {"this_property": ["r²SCAN+rVV10 relaxation in a fixed cell, 7 runs (46 atoms, 108 k-points): from 30 s (5 steps) to 3.2 min (12 steps) on 16 vCPUs, summing to 10 min.", "r²SCAN+rVV10 single point with band energies, 3 runs (46 atoms, 36 k-points, bands at 36 k-points): 11 to 18 s each on 16 vCPUs (AMD EPYC), summing to 40 s.", "Together these used 3.0 vCPU-hours."]}}